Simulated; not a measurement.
{"formula": "RbTaS3", "space_group": "P2_1/m", "property": "relaxed structure and formation energy", "method": {"name": "r²SCAN+rVV10", "program": "dft"}, "notes": ["DFT took every step of the relaxation. No distortion of lower symmetry was looked for, except any that an order of spins or orbitals brings, so the crystal may be unstable against one.", "The values with spin–orbit coupling rest on a further run, with no atom moved. All the others leave it out.", "The hull is built from a list of measured and predicted phases of these elements, in the same method. Most of those were relaxed by a learned potential and then loosely by DFT, which in a few left the potential's cell as it was.", "In our tests the cohesive energies of 22 transition metals missed by 0.4 eV per atom on average, and a compound carries its elements' errors in proportion.", "A label such as S1 counts that element's sites, in the structure's order.", "The formation energy is relative to bcc Rb, bcc Ta and orthorhombic S₈."], "caution": "Some of these results are doubtful; see the notes after them.", "values": {"formation_energy_eV_per_atom": -1.325, "energy_above_hull_meV_per_atom": 5, "cohesive_energy_eV_per_atom": 5.01, "band_gap_eV": 0.99, "gap_is_direct": false, "least_direct_gap_eV": 1.06, "density_g_per_cm3": 4.49, "volume_Å3_per_atom": 26.81, "magnetic_order": "none", "formation_energy_with_spin_orbit_eV_per_atom": -1.323, "band_gap_with_spin_orbit_eV": 1.0, "least_direct_gap_with_spin_orbit_eV": 1.07, "dimensions_of_bonding": 3, "is_polar": false, "nearest_neighbours_Å": {"Ta–S": 2.21, "Rb–S": 3.39}, "neighbours": {"Rb": "10 S at 3.39 to 3.68 Å", "Ta": "5 S (1 at 2.21, 2 at 2.38 and 2 at 2.44 Å) [TaS₅ square pyramid]", "S1": "1 Ta at 2.21 Å and 4 Rb (2 at 3.40, 1 at 3.46 and 1 at 3.65 Å)", "S2": "2 Ta at 2.38 and 2.44 Å (94° apart) and 3 Rb (1 at 3.39 and 2 at 3.68 Å)"}, "shortest_distances_of_other_pairs_Å": {"Ta–Ta": 3.54}, "lowest_mixture_of_other_formulas": [{"formula": "Rb3TaS4", "space_group": "Pnma", "share_of_atoms": 0.48, "formation_energy_eV_per_atom": -1.5, "structure_is_from": "the Materials Project"}, {"formula": "TaS3", "space_group": "P2_1/m", "share_of_atoms": 0.32, "formation_energy_eV_per_atom": -0.964, "structure_is_from": "the Materials Project"}, {"formula": "RbTa3S6", "space_group": "P-62m", "share_of_atoms": 0.2, "formation_energy_eV_per_atom": -1.376, "structure_is_from": "our own calculations"}], "energy_above_that_mixture_meV_per_atom": -21}, "structure": {"cell": {"a": 6.543, "b": 6.551, "c": 6.307, "beta": 97.37}, "sites": [["Rb", "2e", 0.132, 0.25, 0.3318], ["Ta", "2e", 0.5827, 0.25, 0.947], ["S", "2e", 0.8796, 0.25, 0.8149], ["S", "4f", 0.3787, 0.508, 0.7556]], "relaxed_in": "r²SCAN+rVV10", "before_relaxation": {"source": "a calculated one from the Alexandria database", "space_group": "P2_1/m", "cell": {"a": 7.037, "b": 6.552, "c": 7.296, "beta": 110.98}, "sites": [["Rb", "2e", 0.2035, 0.25, 0.3143], ["Ta", "2e", 0.5724, 0.25, 0.9614], ["S", "2e", 0.832, 0.25, 0.8563], ["S", "4f", 0.3423, 0.5056, 0.7668]]}}, "notes_on_the_results": {"notes": ["The crystal's relaxation moved far from the starting structure.", "Through its 5 S, Ta shares edges with 2 Ta. That count leaves out Rb.", "Started from a learned potential's guess instead, DFT relaxes the crystal into another form, which isn't clearly lower.", "The crystal lies 5 meV per atom above another structure of this formula, one built by analogy with a form of CsTaS₃, in space group Pnma. That structure has a formation energy of −1.330 eV per atom and 27.0 Å³ per atom, and is listed with 20 atoms in its primitive cell. On its own mesh of k-points, that structure's gap is 1.3 eV in r²SCAN+rVV10.", "No moments survive from a start with parallel spins.", "The band gap is indirect, from a point near k = (0.33, 0, −0.4) to the zone-boundary point k = (0, 0, 0.5). The least direct gap lies at a point near k = (0.3, 0, −0.5). Here k is in the reciprocal axes of the conventional cell.", "At its size, the gap in r²SCAN+rVV10 is typically 20 to 40% too narrow, by our tests, and can be under half the real one."], "on_the_method": {"known_error": "On compounds with a large volume per atom in our tests, it missed measured formation enthalpies by 0.06 eV per atom and volumes by 1.7% on average. Its competing phases and elements may have used any of our builds. Put on one zero, their energies agreed within 0.13 meV per atom in nine of ten, but about one magnetic run in fifty ended in another state."}}, "run_times": {"relaxation_and_ground_state": ["The learned potential PET-MAD, first guess at the structure, which DFT may not use (10 atoms): 19 s on 4 vCPUs (Intel Xeon).", "r²SCAN+rVV10 single point, 3 runs (10 atoms): from 7 s (24 k-points) to 13 s (36 k-points, spin-polarised) on 4 vCPUs, summing to 33 s.", "r²SCAN+rVV10 single point, 3 runs (10 atoms): from 5 s (144 k-points) to 8 s (192 k-points) on 16 vCPUs (AMD EPYC), summing to 18 s.", "r²SCAN+rVV10 relaxation, 3 runs (10 atoms): from 7 s (72 k-points, 9 steps) to 9 s (3×3×3 k-mesh, 8 steps) on 16 vCPUs (AMD EPYC), summing to 24 s.", "r²SCAN+rVV10 relaxation (10 atoms, 24 k-points, 2 steps): 7 s on 4 vCPUs (AMD EPYC).", "r²SCAN+rVV10 single point with band energies (10 atoms, 36 k-points, bands at 100 k-points): 7 s on 16 vCPUs (AMD EPYC).", "r²SCAN+rVV10 single point with band energies (10 atoms, 36 k-points, bands at 35 k-points): 14 s on 4 vCPUs (AMD EPYC).", "r²SCAN+rVV10+SOC single point with band energies (10 atoms, 24 k-points, bands at 16 k-points): 7 s on 16 vCPUs (AMD EPYC).", "Together these used 20 vCPU-minutes."]}}